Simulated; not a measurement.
{"formula": "TlCdBrCl2", "space_group": "Cmcm", "property": "spin–orbit splittings at the band edges", "method": {"name": "r²SCAN with spin–orbit coupling", "program": "dft", "known_error": "In our tests on 11 semiconductors with no atom heavier than tellurium, r²SCAN's split-off energies were typically 5% under the measured ones (in Carrier and Wei, arXiv:cond-mat/0403409), while its gaps are usually too narrow, and its spin splittings have had only one test against measurement (Sakano et al., arXiv:1205.3005)."}, "notes": ["The bands, and so the gap, were made self-consistent with spin–orbit coupling, with no atom moved.", "The crystal has an inversion, which with time reversal keeps every level twofold, so no band's spins are split.", "Coordinates of k are in the reciprocal axes of the conventional cell.", "The remaining notes are on the crystal's structure and ground state.", "Without spin–orbit coupling, the gap in r²SCAN+rVV10 of a halide of Tl or Pb is typically about 10% too narrow."], "values": {"r²SCAN_gap_without_the_coupling_eV": 3.05, "r²SCAN_gap_with_the_coupling_eV": 3.03, "valence_top_at": "near k = (0, 0, 0.42)", "conduction_bottom_at": "Γ", "valence_spin_splitting_meV": 0, "valence_spin_splitting_coefficient_α_eV_Å": 0, "conduction_spin_splitting_meV": 0, "conduction_spin_splitting_coefficient_α_eV_Å": 0}, "structure": {"cell": {"a": 4.149, "b": 16.849, "c": 8.356}, "sites": [["Tl", "4c", 0, 0.2919, 0.25], ["Cd", "4a", 0, 0, 0], ["Br", "4c", 0, 0.4966, 0.25], ["Cl", "8f", 0, 0.1449, 0.0063]], "relaxed_in": "r²SCAN+rVV10", "starting_structure": "a calculated one from the Alexandria database"}, "ground_state": {"method": "r²SCAN+rVV10", "program": "dft", "energy_above_hull_meV_per_atom": 84, "magnetic_order": "none"}, "notes_on_the_results": {"notes": ["Without the coupling, neither edge is a threefold level that lies clear of the other bands, so no split-off energy is given."]}, "run_times": {"this_property": ["r²SCAN single point, 2 runs (10 atoms): 12 s (40 k-points) and 20 s (160 k-points) on 4 vCPUs (Intel Xeon).", "r²SCAN single point with band energies, 3 runs (10 atoms, 40 k-points): from 13 s (bands at 14 k-points) to 21 s (bands at 45 k-points) on 4 vCPUs (Intel Xeon), summing to 52 s.", "r²SCAN+SOC single point with band energies (10 atoms, 40 k-points, with a search for the band edges over many further k-points): 14 s on 16 vCPUs (Intel Xeon).", "Together these used 9.3 vCPU-minutes."]}}